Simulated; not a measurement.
{"formula": "YGaS3", "space_group": "Ama2", "property": "dielectric response", "method": {"name": "r²SCAN perturbation theory for the field, and r²SCAN+rVV10 finite displacements for the vibrations, at 0 K", "program": "dft", "known_error": "In our tests against measurements, in r²SCAN, electronic permittivities of main-group and closed-shell compounds were typically 4% too high (65 crystals), and static ones under 20 were 4% off (85, mostly measured at room temperature)."}, "notes": ["The indices and the reflectance, at normal incidence, hold well below the gap and above the vibrations, and the polarisability is by Clausius and Mossotti's relation. A single permittivity is a mean over directions, and the single index and the reflectance follow from the mean electronic permittivity. The principal indices are listed lowest first, and the birefringence is their spread.", "Tensors have x along a and y in the plane of a and b, and a Born tensor is that of the atom at its site's listed position, with a row for each direction of the field. An element's sites are numbered in the structure's order.", "The listed frequencies are harmonic, at Γ and transverse, with each degenerate set given once. Stability away from Γ wasn't calculated.", "The remaining notes are on the crystal's structure and ground state.", "The gap in r²SCAN+rVV10 is typically 20 to 30% too narrow, by our tests."], "caution": "Some of these results are doubtful; see the notes after them.", "values": {"static_permittivity": 9.3, "electronic_permittivity": 5.02, "ionic_permittivity": 4.28, "refractive_index": 2.24, "principal_refractive_indices": [2.038, 2.332, 2.338], "birefringence": 0.299, "reflectance_below_the_gap": 0.147, "electronic_polarisability_Å3_per_formula_unit": 17.3, "static_permittivity_tensor": [[11.4, 0, 0], [0, 5.79, 0], [0, 0, 10.8]], "electronic_permittivity_tensor": [[5.46, 0, 0], [0, 4.16, 0], [0, 0, 5.44]], "born_charges_e": [{"site": "Y", "mean": 3.55, "tensor": [[4.04, 0, 0], [0, 2.51, 0.56], [0, 0.02, 4.1]]}, {"site": "Ga", "mean": 2.6, "tensor": [[3.04, 0, 0], [0, 1.71, 0.13], [0, -0.3, 3.05]]}, {"site": "S1", "mean": -1.8, "tensor": [[-2.65, 0, 0], [0, -1.07, -0.18], [0, -0.38, -1.69]]}, {"site": "S2", "mean": -2.22, "tensor": [[-2.07, 0, 0], [0, -2.21, -0.28], [0, -0.43, -2.38]]}, {"site": "S3", "mean": -2.12, "tensor": [[-2.35, 0, 0], [0, -0.94, -0.4], [0, -0.73, -3.08]]}], "infrared_active_frequencies_cm-1": [52, 81, 96, 98, 103, 123, 146, 198, 210, 218, 230, 236, 252, 259, 274, 295, 303, 314, 335, 344, 387, 387], "permittivity_that_each_adds": [0.01, 0.01, 0.0, 0.02, 0.05, 0.09, 0.1, 0.66, 0.38, 0.02, 0.65, 0.96, 0.01, 0.1, 0.3, 0.34, 0.04, 0.01, 0.03, 0.25, 0.26, 0.0], "other_optical_frequencies_cm-1": [40, 96, 203, 236, 304], "highest_polar_longitudinal_frequency_cm-1": 428}, "structure": {"cell": {"a": 3.861, "b": 20.722, "c": 6.328}, "sites": [["Y", "4b", 0.25, 0.1698, 0], ["Ga", "4b", 0.25, 0.3834, 0.0646], ["S", "4b", 0.25, 0.0713, 0.7063], ["S", "4b", 0.25, 0.2822, 0.2301], ["S", "4b", 0.25, 0.39, 0.7133]], "relaxed_in": "r²SCAN+rVV10", "starting_structure": "a calculated one from the Alexandria database"}, "ground_state": {"method": "r²SCAN+rVV10", "program": "dft", "energy_above_hull_meV_per_atom": 63, "magnetic_order": "none"}, "notes_on_the_results": {"notes": ["Light that passes straight through the layers has indices of 2.332 and 2.338, which differ by 0.005.", "For a field straight across the layers the static permittivity is 5.79. Of the 4.28 that the ions add to the mean permittivity, 0.96 comes from the vibration at 236 cm⁻¹ (kinetic energy 76% S and 23% Y), 0.66 from that at 198 cm⁻¹ (88% S and 10% Y) and 0.65 from that at 230 cm⁻¹ (79% S and 14% Y). The polar vibrations' mean frequency, weighted by what each adds and taken over inverse squares, is 229 cm⁻¹. That leaves out those under 123 cm⁻¹, which together add only 0.09.", "The lowest optical vibration's kinetic energy is 42% Y, 35% S and 23% Ga, and the highest one's 81% S and 19% Ga.", "In this method a strain lowers the structure's energy, so it is mechanically unstable, and these values are for it undistorted."]}, "run_times": {"this_property": ["r²SCAN+rVV10 finite-difference Γ-point phonons with their ground state (10 atoms, 60 k-points): 54 s on 16 vCPUs (AMD EPYC).", "r²SCAN DFPT permittivity and Born charges with their ground state (10 atoms, 60 k-points, further k-points of its own for the field's response): 20 s on 16 vCPUs (AMD EPYC).", "Together these used 20 vCPU-minutes."]}}